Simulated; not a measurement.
{"formula": "Ba2Pt6AlGe", "space_group": "C2/m", "property": "Bader charges", "method": {"name": "r²SCAN, with Bader's analysis of the density", "program": "our DFT code", "known_error": "In our tests on over 100 crystals, our DFT code's and VASP's mean charges of an element differed by 0.01 e in the median, and by about 0.3 e at most, in perchlorates, where our DFT code's match a calculation with all the electrons."}, "notes": ["Sites are numbered by element in the order of the structure's list, and are given only where an element's atoms differ by 0.05 e or more.", "A Bader charge is not an oxidation state: in a salt it's usually smaller, and in an alloy it also counts how the atoms share the space.", "Our own script averages the atoms' charges, and gives any maximum of the density on a bond between two like atoms of a non-metal or metalloid to those atoms.", "Electrons between the atoms, as in an electride, count as an atom's unless the density has a maximum there.", "The values leave out spin–orbit coupling."], "structure": {"cell": {"a": 12.425, "b": 5.658, "c": 8.224, "beta": 130.73}, "sites": [["Ba", "4i", 0.2536, 0, 0.8157], ["Pt", "4i", 0.2478, 0, 0.3674], ["Pt", "8j", 0.0337, 0.2455, 0.2884], ["Al", "2a", 0, 0, 0], ["Ge", "2d", 0, 0.5, 0.5]], "relaxed_in": "r²SCAN", "starting_structure": "a calculated one from the Alexandria database"}, "values": {"mean_charges_e": {"Ba": 1.38, "Pt": -0.88, "Al": 2.01, "Ge": 0.49}, "charges_of_unlike_sites_e": {"Pt1": -0.83, "Pt2": -0.9}, "mean_basin_volumes_Å3": {"Ba": 25.2, "Pt": 24.5, "Al": 6.6, "Ge": 15.1}}, "ground_state": {"method": "r²SCAN", "program": "our DFT code", "energy_above_hull_meV_per_atom": 67, "magnetic_order": "none"}, "run_times": {"this_property": ["Our DFT code, r²SCAN single point with Bader charges (10 atoms, 486 k-points): 16 s on 16 vCPUs (AMD EPYC)."]}}